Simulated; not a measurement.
{"formula": "C10H4O4Pb", "space_group": "P-1", "property": "surface energy and band edges", "of": {"face": "(1 0 0)", "termination": "PbO (out of PbCO3), with half a plane of H at 0.52 Å, C at 0.70 Å, O at 0.92 Å, CO2 (out of PbCO3) at 1.12 Å and 2 C at 1.29 Å beneath it as cut"}, "method": {"name": "r²SCAN+rVV10 on a slab, with HSE06 for the band edges that are marked so", "program": "dft", "known_error": "In our tests on ten faces, ionisation energies were on average 0.4 eV off in HSE06 and 0.8 in r²SCAN, and up to 1.1 and 1.7 too low (MgO), and seven faces' affinities 0.3 and 0.4 eV off on average, and up to 0.9 and 1.2; the surface energy is untested."}, "notes": ["Layers, chains or molecules can stay where the learned potential left them, with forces under the limit, so the outer atoms' moves are unsure.", "The cut isn't flat, but goes round some atoms.", "The cut breaks 2.0 Pb–O (2.77 Å) bonds per nm², besides 4.1 Pb–C (3.11 to 3.16 Å) and 2.0 Pb–O (2.92 Å) contacts, for the two new faces together.", "The slab is bare and stoichiometric. A learned potential (PET-OMat) chose its cut and starting positions, from which r²SCAN+rVV10 relaxed it, with its middle held. A reconstruction may have been missed.", "The remaining notes are on the crystal's structure and ground state.", "The gap in r²SCAN+rVV10 is typically 20 to 30% too narrow, by our tests."], "values": {"surface_energy_J_per_m2": 0.2, "ionisation_energy_eV": 6.02, "electron_affinity_eV": 2.94, "ionisation_energy_hse06_eV": 6.36, "electron_affinity_hse06_eV": 2.54, "gap_at_face_eV": 3.08, "tensile_surface_stress_averaged_over_directions_N_per_m": 0.1, "outer_atoms_move_out_from_slab_middle_A": {"Pb": -0.1, "O": -0.05}}, "structure": {"cell": {"a": 9.403, "b": 9.969, "c": 10.1, "alpha": 101.47, "beta": 91.79, "gamma": 108.52}, "sites": [["Pb", "2i", 0.0615, 0.4695, 0.1804], ["Pb", "2i", 0.2797, 0.901, 0.0485], ["H", "2i", 0.0004, 0.0392, 0.8233], ["H", "2i", 0.1717, 0.54, 0.5367], ["H", "2i", 0.1947, 0.2649, 0.5186], ["H", "2i", 0.2563, 0.8594, 0.5399], ["H", "2i", 0.2542, 0.3668, 0.9755], ["H", "2i", 0.442, 0.794, 0.2611], ["H", "2i", 0.518, 0.1403, 0.2693], ["H", "2i", 0.492, 0.3869, 0.293], ["C", "2i", 0.0202, 0.2775, 0.7245], ["C", "2i", 0.0632, 0.0453, 0.7354], ["C", "2i", 0.0856, 0.1615, 0.6724], ["C", "2i", 0.0875, 0.8083, 0.7493], ["C", "2i", 0.1222, 0.9358, 0.6857], ["C", "2i", 0.1745, 0.1724, 0.565], ["C", "2i", 0.2099, 0.9448, 0.5773], ["C", "2i", 0.241, 0.0662, 0.5194], ["C", "2i", 0.2539, 0.5545, 0.4652], ["C", "2i", 0.2996, 0.6139, 0.8866], ["C", "2i", 0.3369, 0.3815, 0.903], ["C", "2i", 0.3424, 0.0861, 0.4182], ["C", "2i", 0.3485, 0.5724, 0.386], ["C", "2i", 0.3657, 0.1512, 0.9351], ["C", "2i", 0.3723, 0.5016, 0.8447], ["C", "2i", 0.4071, 0.2776, 0.8689], ["C", "2i", 0.4339, 0.1116, 0.3372], ["C", "2i", 0.4548, 0.5885, 0.2883], ["C", "2i", 0.4784, 0.5184, 0.7509], ["C", "2i", 0.491, 0.7094, 0.2285], ["O", "2i", 0.0457, 0.3845, 0.6677], ["O", "2i", 0.0555, 0.731, 0.1746], ["O", "2i", 0.0696, 0.8266, 0.8754], ["O", "2i", 0.0701, 0.6853, 0.6758], ["O", "2i", 0.1778, 0.579, 0.9441], ["O", "2i", 0.2745, 0.1454, 0.0231], ["O", "2i", 0.3624, 0.7396, 0.8695], ["O", "2i", 0.4232, 0.0509, 0.8979]], "relaxed_in": "r²SCAN+rVV10", "starting_structure": "a measured one from the Crystallography Open Database", "slab": {"atoms": 228, "thickness_A": 26.6, "surface_cell": {"a": 9.97, "b": 10.1, "gamma": 101.5}}}, "ground_state": {"method": "r²SCAN+rVV10", "program": "dft", "energy_above_hull_meV_per_atom": 287, "magnetic_order": "none"}, "notes_on_the_results": {"notes": ["The values leave out spin–orbit coupling, which takes the crystal's gap from 3.08 to 3.05 eV, and can move both band edges."]}, "run_times": {"this_property": ["The learned potential PET-OMat, first guess at the structure, which DFT may not use (76 atoms): 48 s on 4 vCPUs (AMD EPYC).", "The learned potential PET-OMat, screening and relaxations of candidate slabs, 6 runs: from 10 s (at most 128 atoms) to 25 min (at most 200 atoms, 11 faces) on 16 vCPUs, summing to 38 min.", "r²SCAN+rVV10 relaxation in a fixed cell, 8 runs (4 k-points, cell with vacuum): from 2.8 min (228 atoms, 8 steps) to 6.0 min (152 atoms, 20 steps) on 16 vCPUs (Intel Xeon), summing to 34 min.", "r²SCAN+rVV10 single point, 15 runs: from 13 s (152 atoms, 2 k-points, cell with vacuum) to 3.5 min (228 atoms, 9 k-points, cell with vacuum) on 16 vCPUs, summing to 19 min.", "r²SCAN+rVV10 single point with band energies, 6 runs: from 14 s (76 atoms, 8 k-points, bands at 1 k-point) to 4.0 min (228 atoms, 9 k-points, bands at 14 k-points, cell with vacuum) on 16 vCPUs, summing to 13 min.", "HSE06 single point with band energies (76 atoms, 8 k-points, bands at 1 k-point): 47 s on 32 vCPUs (Intel Xeon).", "HSE06 single point, 4 runs (152 atoms, cell with vacuum): from 2.7 min to 8.7 min (both of those: 4 k-points) on 16 vCPUs, summing to 20 min.", "Together these used 33 vCPU-hours.", "These runs were for 4 cuts of its faces together."]}}